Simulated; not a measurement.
{"formula": "Li(XeF2)3(AsF6)", "space_group": "P2_1", "property": "Bader charges", "method": {"name": "r²SCAN+rVV10, with Bader's analysis of the density", "program": "our DFT code", "known_error": "In our tests on over 100 crystals, our DFT code's and VASP's mean charges of an element differed by 0.01 e in the median, and by about 0.3 e at most, in perchlorates, where our DFT code's match a calculation with all the electrons."}, "notes": ["Sites are numbered by element in the order of the structure's list, and are given only where an element's atoms differ by 0.05 e or more.", "A Bader charge is not an oxidation state: in a salt it's usually smaller, and in an alloy it also counts how the atoms share the space.", "Our own script averages the atoms' charges, and gives any maximum of the density on a bond between two like atoms of a non-metal or metalloid to those atoms.", "The values leave out spin–orbit coupling.", "The remaining notes are on the crystal's structure and ground state.", "The gap of a halide in r²SCAN+rVV10 is typically 25 to 35% too narrow, by our tests.", "With spin–orbit coupling a gap in r²SCAN+rVV10 is usually too narrow, so it needn't be nearer the real one than the gap without."], "values": {"mean_charges_e": {"Li": 0.92, "As": 3.26, "Xe": 1.28, "F": -0.67}, "charges_of_unlike_sites_e": {"F1": -0.7, "F2": -0.63, "F3": -0.65, "F4": -0.64, "F5": -0.7, "F6": -0.63, "F7": -0.74, "F8": -0.7, "F9": -0.69, "F10": -0.59, "F11": -0.64, "F12": -0.7}, "mean_basin_volumes_Å3": {"Li": 2.7, "As": 5.0, "Xe": 32.5, "F": 15.6}}, "structure": {"cell": {"a": 6.75, "b": 12.984, "c": 6.723, "beta": 94.02}, "sites": [["Li", "2a", 0.1826, 0.0042, 0.2771], ["As", "2a", 0.299, 0.7413, 0.1916], ["Xe", "2a", 0.189, 0.0116, 0.777], ["Xe", "2a", 0.2229, 0.2713, 0.3067], ["Xe", "2a", 0.315, 0.5114, 0.7247], ["F", "2a", 0.0419, 0.7426, 0.1896], ["F", "2a", 0.0717, 0.4733, 0.8653], ["F", "2a", 0.0767, 0.1377, 0.3633], ["F", "2a", 0.0932, 0.9437, 0.5174], ["F", "2a", 0.2825, 0.7427, 0.9323], ["F", "2a", 0.2777, 0.0755, 0.0407], ["F", "2a", 0.2984, 0.8781, 0.1855], ["F", "2a", 0.302, 0.6079, 0.1932], ["F", "2a", 0.3163, 0.7455, 0.4499], ["F", "2a", 0.3617, 0.4027, 0.2582], ["F", "2a", 0.4384, 0.047, 0.414], ["F", "2a", 0.4433, 0.2454, 0.8068]], "relaxed_in": "r²SCAN+rVV10", "starting_structure": "a measured one from the Crystallography Open Database"}, "ground_state": {"method": "r²SCAN+rVV10", "program": "our DFT code", "energy_above_hull_meV_per_atom": 12, "magnetic_order": "none"}, "notes_on_the_results": {"notes": ["The remaining notes are on the crystal's structure and ground state.", "Its volume ends 6% smaller than in the measured structure from which it began. The calculation leaves out thermal and zero-point expansion."]}, "run_times": {"this_property": ["Our DFT code, r²SCAN+rVV10 single point with Bader charges (34 atoms, 64 k-points): 52 s on 16 vCPUs (AMD EPYC)."]}}